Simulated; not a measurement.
{"material": "Cmcm HfSi₂(010) on R-3m Sb(0001)", "family": "joints between two conductors", "design": {"substrate": "Sb", "film": "HfSi2", "fit": 1}, "method": "One abrupt interface between two stoichiometric slabs in vacuum, at 0 K, with the film strained to the substrate. Indices are on the axes of each space group's standard setting. Each crystal was relaxed beforehand in r²SCAN+rVV10 in VASP. The learned potential PET-MAD ranked its faces and endings, and with D3 chose the arrangement, and but for magnetic metals and some other magnets set the film's thinning and inner displacements and each slab's far face, which DFT holds as they are. r²SCAN+rVV10 in our DFT code (PAW, 480 eV, dipole correction) relaxed up to 6 Å on each side of the interface, and the same atoms of each slab alone, for up to three pairs of endings. The values are those of the pair with the highest work of separation less the cost of its two cuts, which is the potential's less what the bare slabs gain in DFT.", "check_against_measurements": {"summary": "The works were compared with published values for 30 pairs. The 6 pairs of solid elements, whose values rest on estimated surface energies, were 0.27 J/m² off (root mean square), but the 24 of a metal on a carbide, nitride or boride, mostly measured as liquid drops and then raised by 28% (the median by which the solid metals' calculated surface energies exceed their liquids' measured surface tensions), were 1.3 J/m² too high on average, and their differences hardly beat predicting none (1.15 against 1.26 J/m²). The work functions of 41 faces, nearly all of elements, were 0.31 eV off, and 0.11 eV too low on average. Works between other compounds, and the distance, are unchecked. About a fifth of the library was added after this comparison: most of its magnets, ordered alloys and semimetals, every crystal of over 24 atoms, and those with Pr, Nd or a noble gas.", "properties": {"work of separation": {"bar": "missed, with an error in a change of 1.18 J/m², against a bar of 0.45 and 1.44 for predicting no change", "least_change_taken_as_resolved": "1.45 J/m²"}, "contact potential": {"bar": "missed, with an error in a change of 0.41 eV, against a bar of 0.30 and 0.82 for predicting no change", "least_change_taken_as_resolved": "0.45 eV"}}}, "warnings": ["Nothing tests how far the two crystals would react in time, or whether this interface could be grown. Other faces, endings or oxygen contents can give very different values."], "caution": "Some of these results are doubtful; see the notes after them.", "substrate": {"formula": "Sb", "space_group": "R-3m", "lattice_lengths_A": [4.33, 4.33, 11.337], "face": "(0001)", "cells_in_the_ending": 1, "outer_planes_before_relaxing": "Sb, Sb at 1.5 Å", "bare_work_function_eV": 4.27}, "film": {"formula": "HfSi2", "space_group": "Cmcm", "lattice_lengths_A": [3.649, 14.542, 3.638], "face": "(010)", "cells_in_the_ending": 1, "outer_planes_before_relaxing": "Hf, Si at 0.8 Å, Si at 2.3 Å", "on_the_relaxed_bare_face": "each element's outermost atom lies at a depth of 0.0 Å for Si and 0.9 Å for Hf", "note": "The lattice lengths are the unstrained crystal's, and the bare levels the strained film's.", "bare_work_function_eV": 4.41}, "fit": "6 cells of HfSi₂(010) on 5 of Sb(0001), with [100] along [10-10], in 81.2 Å² and 112 atoms; the film is strained by +2.7% and −0.8% in the plane and −0.8% along its normal", "values": {"work_of_separation_J_per_m2": 1.29, "shortest_distance_across_A": 2.61, "contact_potential_eV": 0.14}, "standard_errors": {}, "definitions": {"work_of_separation_J_per_m2": "The energy to part the interface into two relaxed slabs, with the film still strained.", "shortest_distance_across_A": "The shortest distance between an atom of the substrate and one of the film.", "contact_potential_eV": "The film's work function less the substrate's, on the bare faces that join."}, "search": ["the learned potential PET-MAD, with D3's dispersion, relaxed 30 placings of 3 pairs of endings, and has a work of separation of 1.52 J/m² for this one", "Sb ends, before relaxing and in one cell of its face, in Sb, Sb at 1.5 Å", "HfSi₂ ends, before relaxing and in one cell of its face, in Hf, Si at 0.8 Å, Si at 2.3 Å"], "other_endings": ["in the same DFT with HfSi₂ ending in Si, Hf at 0.8 Å, Si₂ at 2.9 Å, which ranks 0.16 J/m² behind: contact potential +0.01 eV and work of separation 1.00 J/m², with a bare work function of 4.28 eV for HfSi₂ and Si–Sb nearest across (its joined cell's furthest atom, of Sb, moved 0.26 Å)", "in the same DFT with HfSi₂ ending in Si₂, Hf at 2.1 Å, Si at 2.9 Å, which ranks 0.37 J/m² behind: contact potential +1.17 eV and work of separation 0.91 J/m², with a bare work function of 5.43 eV for HfSi₂ and Si–Sb nearest across (its joined cell's furthest atom, of Si, moved 0.23 Å)"], "bonding": "shortest distance across 2.61 Å (Si–Sb, the film's atom first); contacts within 1.17 times their covalent radii and 0.7 Å of both atoms' shortest: Si–Sb 2.5 per nm² at 2.61–2.64 Å, Hf–Sb 17.2 per nm² at 2.89–3.16 Å", "structure": {"cell_A": [[0.0, 7.499, 0.0], [-10.824, -3.75, 0.0], [0.0, 0.0, 40.96]], "symbols": "Sb Sb Sb Sb Sb Sb Sb Sb Sb Sb Sb Sb Sb Sb Sb Sb Sb Sb Sb Sb Sb Sb Sb Sb Sb Sb Sb Sb Sb Sb Sb Sb Sb Sb Sb Sb Sb Sb Sb Sb Si Si Hf Si Si Hf Si Si Hf Si Si Hf Si Si Hf Si Si Hf Si Si Hf Si Si Hf Si Si Hf Si Si Hf Si Si Hf Si Si Hf Si Si Hf Si Si Hf Si Si Hf Si Si Hf Si Si Hf Si Si Hf Si Si Hf Si Si Hf Si Si Hf Si Si Hf Si Si Hf Si Si Hf", "substrate_atoms": 40, "positions_from_the_learned_potential_A": [[-8.66, 0.01, 6.8], [-6.49, 1.25, 8.3], [-8.65, 2.5, 10.62], [-6.49, 3.75, 12.11], [-6.49, 1.25, 14.37], [-8.59, 2.45, 15.98], [-8.53, 0.08, 17.86], [-6.48, 1.31, 19.53], [-4.33, 0.01, 6.8], [-2.16, 1.25, 8.3], [-4.32, 2.5, 10.62], [-2.16, 3.75, 12.11], [-2.16, 1.25, 14.37], [-4.4, 2.45, 15.97], [-4.44, 0.07, 17.85], [-2.31, 0.88, 19.57], [-6.49, 3.75, 6.8], [-4.33, 5.0, 8.3], [-6.49, -1.25, 10.62], [-4.33, -0.0, 12.11], [-4.33, 5.0, 14.37], [-6.49, -1.34, 15.85], [-6.49, 3.88, 17.96], [-4.7, 5.36, 20.14], [-10.82, -3.74, 6.8], [-8.66, -2.49, 8.3], [-10.82, -1.25, 10.62], [-8.66, -0.0, 12.11], [-8.66, -2.5, 14.37], [-10.81, -1.25, 15.87], [-10.57, 3.62, 18.81], [-8.28, -2.14, 20.15], [-2.16, 3.75, 6.8], [-10.82, 1.25, 8.3], [-2.16, 6.25, 10.62], [-0.0, 7.5, 12.11], [-10.82, 1.25, 14.37], [-2.18, 6.25, 15.87], [-2.4, 3.63, 18.8], [-10.66, 0.87, 19.58], [-6.48, -2.22, 34.16], [-8.28, 3.42, 34.14], [-8.28, -2.22, 32.01], [-6.48, 3.41, 31.4], [-8.28, -0.34, 29.8], [-6.48, -2.21, 29.07], [-6.47, -0.34, 26.99], [-8.28, -2.21, 26.97], [-8.28, -0.31, 24.91], [-6.48, -2.22, 24.31], [-8.26, -2.25, 22.8], [-6.48, 3.48, 21.89], [-6.48, 1.53, 34.16], [-8.28, -0.33, 34.14], [-8.28, 1.53, 32.01], [-6.48, -0.34, 31.4], [-8.28, 3.41, 29.8], [-6.48, 1.54, 29.07], [-6.47, 3.41, 26.99], [-8.28, 1.54, 26.97], [-8.28, 3.38, 24.9], [-6.47, 1.55, 24.01], [-8.28, 1.55, 22.39], [-6.48, -0.41, 22.0], [-10.09, -2.22, 34.16], [-1.06, -0.33, 34.14], [-1.06, 1.53, 32.01], [-10.08, 3.41, 31.4], [-1.06, 3.41, 29.8], [-10.08, -2.21, 29.07], [-10.08, -0.34, 26.99], [-1.06, 1.54, 26.97], [-1.06, 3.41, 24.9], [-10.13, -2.23, 24.19], [-1.06, 1.54, 22.48], [-10.06, 3.45, 21.88], [-10.09, 1.53, 34.16], [-1.06, 3.42, 34.14], [-1.06, 5.28, 32.01], [-10.08, -0.34, 31.4], [-1.06, -0.34, 29.8], [-10.08, 1.54, 29.07], [-10.08, 3.41, 26.99], [-1.06, 5.29, 26.97], [-1.07, -0.34, 24.9], [-10.07, 1.56, 24.06], [-1.08, 5.28, 22.5], [-10.04, -0.38, 22.08], [-2.87, 1.53, 34.16], [-4.67, -0.33, 34.14], [-4.67, 1.53, 32.01], [-2.87, -0.34, 31.4], [-4.67, 3.41, 29.8], [-2.87, 1.54, 29.07], [-2.87, 3.41, 26.99], [-4.67, 1.54, 26.97], [-4.67, 3.38, 24.9], [-2.88, 1.56, 24.05], [-4.67, 1.55, 22.38], [-2.91, -0.38, 22.08], [-2.87, 5.28, 34.16], [-4.67, 3.42, 34.14], [-4.67, 5.28, 32.01], [-2.87, 3.41, 31.4], [-4.67, -0.34, 29.8], [-2.87, 5.29, 29.07], [-2.87, -0.34, 26.99], [-4.67, 5.29, 26.97], [-4.67, -0.31, 24.91], [-2.83, 5.27, 24.2], [-4.69, 5.25, 22.8], [-2.89, 3.45, 21.87]], "relaxed_positions_A": [[-8.66, 0.01, 6.8], [-6.49, 1.25, 8.3], [-8.65, 2.5, 10.62], [-6.49, 3.75, 12.11], [-6.49, 1.25, 14.37], [-8.66, 2.48, 15.89], [-8.64, 0.12, 17.82], [-6.47, 1.41, 19.35], [-4.33, 0.01, 6.8], [-2.16, 1.25, 8.3], [-4.32, 2.5, 10.62], [-2.16, 3.75, 12.11], [-2.16, 1.25, 14.37], [-4.33, 2.48, 15.89], [-4.27, 0.14, 17.86], [-2.15, 1.2, 19.59], [-6.49, 3.75, 6.8], [-4.33, 5.0, 8.3], [-6.49, -1.25, 10.62], [-4.33, 0.0, 12.11], [-4.33, 5.0, 14.37], [-6.48, -1.28, 15.93], [-6.91, 4.07, 18.9], [-4.59, 6.23, 20.47], [-10.82, -3.74, 6.8], [-8.66, -2.49, 8.3], [-10.82, -1.25, 10.62], [-8.66, 0.0, 12.11], [-8.66, -2.5, 14.37], [-10.8, -1.27, 15.9], [-10.2, 4.0, 19.03], [-8.49, -1.17, 20.53], [-2.16, 3.75, 6.8], [-10.82, 1.25, 8.3], [-2.16, 6.25, 10.62], [0.0, 7.5, 12.11], [-10.82, 1.25, 14.37], [-2.18, 6.24, 15.89], [-2.53, 3.98, 19.08], [-10.73, 1.25, 19.55], [-6.53, -1.28, 34.45], [-8.33, 4.35, 34.43], [-8.34, -1.28, 32.3], [-6.53, 4.35, 31.69], [-8.33, 0.6, 30.09], [-6.53, -1.28, 29.36], [-6.53, 0.6, 27.28], [-8.33, -1.28, 27.26], [-8.33, 0.63, 25.18], [-6.53, -1.29, 24.68], [-8.3, -1.31, 23.13], [-6.54, 4.47, 22.01], [-6.53, 2.47, 34.45], [-8.33, 0.6, 34.43], [-8.34, 2.47, 32.3], [-6.53, 0.6, 31.69], [-8.33, 4.35, 30.09], [-6.53, 2.47, 29.36], [-6.53, 4.35, 27.28], [-8.33, 2.47, 27.26], [-8.34, 4.31, 25.18], [-6.53, 2.49, 24.26], [-8.32, 2.5, 22.61], [-6.53, 0.49, 22.17], [-10.14, -1.28, 34.45], [-1.12, 0.6, 34.43], [-1.12, 2.47, 32.3], [-10.14, 4.35, 31.69], [-1.12, 4.35, 30.09], [-10.14, -1.28, 29.36], [-10.14, 0.6, 27.28], [-1.12, 2.47, 27.26], [-1.12, 4.35, 25.17], [-10.2, -1.29, 24.46], [-1.13, 2.48, 22.71], [-10.1, 4.42, 22.16], [-10.14, 2.47, 34.45], [-1.12, 4.35, 34.43], [-1.12, 6.22, 32.3], [-10.14, 0.6, 31.69], [-1.12, 0.6, 30.09], [-10.14, 2.47, 29.36], [-10.14, 4.35, 27.28], [-1.12, 6.22, 27.26], [-1.12, 0.6, 25.17], [-10.13, 2.49, 24.32], [-1.1, 6.23, 22.69], [-10.09, 0.54, 22.3], [-2.93, 2.47, 34.45], [-4.73, 0.6, 34.43], [-4.73, 2.47, 32.3], [-2.92, 0.6, 31.69], [-4.73, 4.35, 30.09], [-2.92, 2.47, 29.36], [-2.92, 4.35, 27.28], [-4.73, 2.47, 27.26], [-4.72, 4.31, 25.18], [-2.94, 2.49, 24.3], [-4.75, 2.49, 22.6], [-2.98, 0.53, 22.29], [-2.93, 6.22, 34.45], [-4.73, 4.35, 34.43], [-4.73, 6.22, 32.3], [-2.92, 4.35, 31.69], [-4.73, 0.6, 30.09], [-2.92, 6.22, 29.36], [-2.92, 0.6, 27.28], [-4.73, 6.22, 27.26], [-4.73, 0.63, 25.17], [-2.87, 6.21, 24.44], [-4.77, 6.19, 23.1], [-2.95, 4.42, 22.14]], "largest_force_eV_per_A": 0.042}, "notes_on_the_results": {"warnings": ["Sb has few states at its Fermi level, which its faces, strain or doping can therefore move, and it's calculated without spin–orbit coupling.", "The joined cell has rearranged, moving an atom of Sb in Sb by 1.6 Å, and another search could end elsewhere.", "Alone, the slab of HfSi₂ has rearranged, moving an atom of Si by 1.6 Å. Its bare levels are that slab's, and the work is measured against it."]}, "run_times": ["structure search with the learned potential PET-MAD and D3 (112 atoms): 175 s on 16 vCPUs (AMD EPYC).", "r²SCAN+rVV10 relaxation of a slab in our DFT code, 8 runs (40 to 112 atoms): 41 to 978 s each on 16 vCPUs (AMD EPYC).", "r²SCAN+rVV10 single point of a slab in our DFT code, 3 runs (112 atoms): 329 to 525 s each on 60 vCPUs (AMD EPYC, Intel Xeon).", "r²SCAN+rVV10 single point of a slab in our DFT code, 4 runs (40 to 72 atoms): 110 to 316 s each on 16 vCPUs (AMD EPYC)."]}